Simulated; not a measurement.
{"formula": "CdSiP2", "space_group": "I-42d", "property": "the optical frequencies, with the atoms that move in each", "method": {"name": "lattice dynamics at Γ, starting from the crystal as relaxed in PBEsol", "program": "our DFT code", "run_in": "PBEsol", "as_run": ["Our DFT code calculated the vibrations at Γ by perturbation theory in PBEsol, for the relaxed crystal."], "in_general": "The harmonic frequencies at the zone centre of the primitive cell are calculated in the ground state's own method and magnetic order, for a metal or an insulator. They leave out the longitudinal shift, anharmonicity and the rest of the zone, so they can't show that a crystal is stable. Against 15 or more crystals' measurements, r²SCAN's and HSE06's highest frequency was typically 2 or 3% off, more if soft. Our DFT code gives the force constants, or VASP the forces on displaced atoms, from which our own scripts take them. The scripts impose the crystal's symmetry and the acoustic sum rule, and find the modes."}, "notes": ["Our DFT code calculated the vibrations at Γ by perturbation theory in PBEsol, for the relaxed crystal."], "values": {"lowest_optical_vibration_at_Γ_in_cm⁻¹": 64, "highest_vibration_at_Γ_without_the_longitudinal_shift_in_cm⁻¹": 476}, "structure": {"cell": {"a": 5.644, "c": 10.497}, "sites": [["Cd", "4a", 0, 0, 0], ["Si", "4b", 0, 0, 0.5], ["P", "8d", 0.2927, 0.25, 0.125]], "relaxed_in": "PBEsol", "starting_structure": "a calculated one from the Open Quantum Materials Database"}, "notes_on_the_results": {"notes": ["Optical vibrations at Γ in cm⁻¹, each with the element that has the largest share of its kinetic energy: 64 (×2, 81% Cd), 86 (92% Cd), 107 (36% Cd), 150 (×2, 35% P), 240 (×2, 48% P), 282 (×2, 85% P), 293 (85% P), 293 (100% P), 303 (60% P), 319 (100% P), 374 (100% P), 441 (65% Si), 443 (×2, 62% Si), 475 (×2, 53% Si), 476 (55% P). In a polar crystal these are the transverse frequencies.", "Each element's frequency in cm⁻¹, if one of its atoms moved in every primitive cell, all in step, with the other atoms held, as a root mean square over sites and directions: Cd 122, Si 366 and P 319. The root mean square of all the frequencies at Γ, with the three acoustic ones as zero, is 297 cm⁻¹."]}, "run_times": {"this_calculation": ["Our DFT code, PBEsol DFPT Γ-point phonons with their ground state (8 atoms, 147 k-points): 40 s on 16 vCPUs (AMD EPYC)."]}}